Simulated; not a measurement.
{"material": "WN on F-terminated diamond(111)", "family": "contacts to diamond", "design": {"semiconductor": "diamond", "face": "(111)", "contact": "WN", "termination": "F"}, "name": "WN on F-terminated diamond(111)", "semiconductor": "diamond", "semiconductor_face": "(111)", "contact": "WN", "contact_structure": "WC type", "contact_space_group": "P-6m2", "spin": "none, so any magnetic order is left out", "terminating_element": "F", "segregated_element": null, "method": "Periodic cells of alternating semiconductor and contact, each with two interfaces and its own orientation of the contact, which takes the strain. The learned potential PET-MAD chose each cell's endings and arrangement. Our DFT code then relaxed all but the semiconductor's middle in r²SCAN (PAW, 480 eV). A barrier joins r²SCAN's Fermi level to the bulk's HSE06 band edges through the electrostatic potential in that middle, with spin–orbit coupling in the valence edge. It and the interface energy are means of the cell's two interfaces. The interface energy is against the bulk semiconductor and the strained contact, whose strain energy is the learned potential's, at the chemical potentials given, which are in the middle of any range that is left free, and against the pure element for any added atoms. That with no reservoir has each cell at the potentials that favour it least, of those that the two crystals allow. A relaxation has settled once its forces are under 0.12 eV/Å and the next step promises under 0.03 eV, or once they are under 0.35 eV/Å and two steps have gained under 0.03 eV.", "check_against_measurements": {"summary": "This method failed its comparison with measurements on such contacts. Against published hole barriers of 38 contacts on bare or terminated diamond, it was 0.62 eV off (root mean square), and 0.31 eV too high on average. The difference between two contacts or terminations was 0.66 eV off, which ties with the 0.67 eV of predicting none. Compounds and interface energies are unchecked. That comparison came before terminated faces were made to keep their order, and a rerun of most of those cases was no better. The calculated gap is 5.30 eV, against a measured 5.47 (as quoted by Baumann and Nemanich, Journal of Applied Physics 83, 2072, 1998). So these values are this method's, and aren't known to be a real contact's.", "properties": {}}, "notes": ["the interface energy includes the added atoms' binding, against their own gas or crystal, so it can be negative", "every interface is clean and at 0 K; the search lets the outer 3 to 4 Å of each crystal mix, which for a reactive metal can take up most or all of the contact, as that may be only 11 Å thick", "the search is short and can miss the lowest arrangement, and the barriers have no image lowering or band bending", "the k-mesh is shifted to leave out the zone's centre, so states at a band's very edge aren't sampled; a negative barrier means that the Fermi level lies in the band, and its size is rough", "VASP supplied the band edges' small steps from the k-mesh to the true extrema, and the spin–orbit shift", "each face has one terminating atom for each of its outer atoms, and the search favoured arrangements that keep that layer on it under the contact"], "electron_barrier_eV": 3.72, "hole_barrier_eV": 1.58, "hse06_band_gap_eV": 5.3, "interface_energy_J_per_m2": -6.16, "interface_energy_with_no_reservoir_J_per_m2": -5.98, "values_are": "means over the cells", "cells_without_a_result": 0, "barrier_standard_error_eV": 0.16, "barrier_standard_error_is": "from the 0.23 eV by which such a contact's cells usually scatter", "chemical_potentials_against_the_elements_eV": {"C": 0.0, "W": -0.16, "N": -0.16}, "cells": [{"contact_face": "(0001)", "contact_strains_percent": [0.1, 0.1], "area_angstrom2": 49.4, "formula": "C198F18N35W28", "electron_barrier_eV": 3.78, "hole_barrier_eV": 1.52, "interface_energy_J_per_m2": -6.09, "k_mesh": [4, 4, 1], "largest_force_eV_per_angstrom": 0.258, "relaxation_settled": true, "thickest_mixed_layer_angstrom": 0.0, "contact_atoms": 63, "contact_atoms_over_3.6_angstrom_from_the_semiconductors": 63, "structure_from_the_learned_potential": {"lattice_angstrom": [[7.553, 0.0, 0.0], [-3.777, 6.541, 0.0], [-1.112, 0.194, 40.383]], "species": ["N", "N", "N", "N", "N", "N", "N", "W", "W", "W", "W", "W", "W", "W", "N", "N", "N", "N", "N", "N", "N", "F", "F", "F", "F", "F", "F", "F", "F", "F", "C", "C", "C", "C", "C", "C", "C", "C", "C", "C", "C", "C", "C", "C", "C", "C", "C", "C", "C", "C", "C", "C", "C", "C", "C", "C", "C", "C", "C", "C", "C", "C", "C", "C", "C", "C", "C", "C", "C", "C", "C", "C", "C", "C", "C", "C", "C", "C", "C", "C", "C", "C", "C", "C", "C", "C", "C", "C", "C", "C", "C", "C", "C", "C", "C", "C", "C", "C", "C", "C", "C", "C", "C", "C", "C", "C", "C", "C", "C", "C", "C", "C", "C", "C", "C", "C", "C", "C", "C", "C", "C", "C", "C", "C", "C", "C", "C", "C", "C", "C", "C", "C", "C", "C", "C", "C", "C", "C", "C", "C", "C", "C", "C", "C", "C", "C", "C", "C", "C", "C", "C", "C", "C", "C", "C", "C", "C", "C", "C", "C", "C", "C", "C", "C", "C", "C", "C", "C", "C", "C", "C", "C", "C", "C", "C", "C", "C", "C", "C", "C", "C", "C", "C", "C", "C", "C", "C", "C", "C", "C", "C", "C", "C", "C", "C", "C", "C", "C", "C", "C", "C", "C", "C", "C", "C", "C", "C", "C", "C", "C", "C", "C", "C", "C", "C", "C", "C", "C", "C", "C", "C", "C", "C", "C", "C", "C", "C", "C", "F", "F", "F", "F", "F", "F", "F", "F", "F", "N", "N", "N", "N", "N", "N", "N", "W", "W", "W", "W", "W", "W", "W", "N", "N", "N", "N", "N", "N", "N", "W", "W", "W", "W", "W", "W", "W", "N", "N", "N", "N", "N", "N", "N", "W", "W", "W", "W", "W", "W", "W"], "cartesian_positions_angstrom": [[0.194, 5.29, -17.399], [2.891, 6.224, -17.399], [4.51, 1.552, -17.399], [1.812, 0.618, -17.398], [2.352, 3.421, -17.398], [-0.346, 2.486, -17.398], [5.049, 4.355, -17.398], [1.27, 6.542, -15.839], [0.73, 3.74, -15.834], [3.427, 4.674, -15.833], [0.19, 0.935, -15.834], [2.889, 1.87, -15.834], [-1.428, 5.609, -15.833], [5.586, 2.804, -15.833], [5.047, 4.364, -14.715], [2.888, 6.234, -14.714], [0.192, 5.299, -14.715], [4.507, 1.561, -14.714], [2.35, 3.43, -14.713], [-0.348, 2.496, -14.713], [1.81, 0.626, -14.714], [3.771, 2.176, -11.885], [6.291, 2.172, -11.882], [5.035, -0.007, -11.885], [-2.519, 4.356, -11.883], [0.001, 4.354, -11.885], [3.775, 6.539, -11.882], [-1.258, 6.534, -11.881], [1.26, 2.174, -11.881], [2.518, 4.352, -11.885], [3.773, 2.174, -10.523], [6.289, 2.173, -10.519], [5.031, -0.006, -10.519], [5.031, 4.353, -10.519], [3.774, 6.535, -10.521], [-0.004, 4.353, -10.522], [-1.264, 6.534, -10.517], [1.255, 2.174, -10.516], [2.513, 4.354, -10.522], [1.254, 0.719, -10.009], [1.255, 5.08, -10.013], [6.291, 0.718, -10.013], [5.03, 2.898, -10.013], [2.516, 2.901, -10.013], [3.772, 0.722, -10.013], [-0.006, 2.9, -10.011], [-1.262, 5.079, -10.012], [3.771, 5.081, -10.012], [1.257, 5.084, -8.473], [1.257, 0.724, -8.47], [6.293, 0.722, -8.472], [2.516, 2.903, -8.472], [5.033, 2.905, -8.474], [-1.261, 5.084, -8.472], [-0.003, 2.903, -8.47], [3.774, 0.724, -8.472], [3.774, 5.084, -8.471], [5.034, 1.45, -7.96], [-0.002, 1.449, -7.957], [1.257, 3.63, -7.958], [-0.002, 5.81, -7.959], [-2.52, 5.81, -7.958], [2.514, 5.809, -7.956], [2.515, 1.45, -7.955], [-1.262, 3.63, -7.956], [3.775, 3.63, -7.958], [5.034, 1.448, -6.419], [3.774, 3.628, -6.419], [1.258, 3.63, -6.417], [2.517, 5.81, -6.415], [-0.002, 1.447, -6.417], [-2.519, 5.81, -6.418], [-0.002, 5.808, -6.418], [2.516, 1.45, -6.415], [-1.261, 3.631, -6.415], [1.255, 2.176, -5.903], [0.0, -0.006, -5.901], [5.032, 4.356, -5.903], [2.517, 4.356, -5.902], [3.776, 2.176, -5.902], [-1.26, 6.536, -5.903], [6.293, 2.176, -5.903], [5.033, -0.005, -5.903], [-0.001, 4.354, -5.902], [1.257, 2.177, -4.364], [3.774, 2.179, -4.363], [-0.002, -0.003, -4.363], [2.515, 4.359, -4.362], [-2.521, 4.357, -4.363], [2.515, -0.0, -4.364], [5.034, -0.002, -4.364], [-1.263, 2.179, -4.364], [-0.002, 4.358, -4.365], [5.032, 2.904, -3.85], [3.774, 5.086, -3.85], [6.292, 0.725, -3.852], [-0.002, 2.904, -3.855], [-1.26, 5.086, -3.854], [1.256, 0.724, -3.852], [2.514, 2.904, -3.852], [1.255, 5.085, -3.852], [3.775, 0.724, -3.852], [5.036, 2.907, -2.313], [3.777, 5.088, -2.313], [6.294, 0.727, -2.313], [0.0, 2.907, -2.313], [-1.259, 5.088, -2.313], [1.259, 0.727, -2.313], [2.518, 2.907, -2.313], [1.259, 5.088, -2.313], [3.777, 0.727, -2.313], [-1.259, 3.634, -1.799], [-2.518, 5.814, -1.799], [0.0, 1.454, -1.799], [1.259, 3.634, -1.799], [0.0, 5.814, -1.799], [2.518, 1.454, -1.799], [3.777, 3.634, -1.799], [2.518, 5.814, -1.799], [5.036, 1.454, -1.799], [-1.259, 3.634, -0.257], [-2.518, 5.814, -0.257], [0.0, 1.454, -0.257], [1.259, 3.634, -0.257], [0.0, 5.814, -0.257], [2.518, 1.454, -0.257], [3.777, 3.634, -0.257], [2.518, 5.814, -0.257], [5.036, 1.454, -0.257], [0.0, 4.361, 0.257], [-1.259, 6.541, 0.257], [1.259, 2.18, 0.257], [2.518, 4.361, 0.257], [1.259, 6.541, 0.257], [3.777, 2.18, 0.257], [5.036, 4.361, 0.257], [0.0, 0.0, 0.257], [-1.259, 2.18, 0.257], [0.0, 4.361, 1.799], [-1.259, 6.541, 1.799], [1.259, 2.18, 1.799], [2.518, 4.361, 1.799], [1.259, 6.541, 1.799], [3.777, 2.18, 1.799], [5.036, 4.361, 1.799], [0.0, 0.0, 1.799], [-1.259, 2.18, 1.799], [1.259, 5.088, 2.313], [3.777, 0.727, 2.313], [2.518, 2.907, 2.313], [3.777, 5.088, 2.313], [6.294, 0.727, 2.313], [5.036, 2.907, 2.313], [-1.259, 5.088, 2.313], [1.259, 0.727, 2.313], [0.0, 2.907, 2.313], [1.26, 5.09, 3.855], [3.78, 0.728, 3.853], [2.519, 2.907, 3.853], [3.777, 5.091, 3.855], [6.294, 0.727, 3.854], [5.036, 2.91, 3.854], [-1.258, 5.087, 3.855], [1.262, 0.726, 3.853], [0.002, 2.911, 3.854], [3.776, 3.635, 4.365], [1.261, 3.635, 4.366], [0.001, 5.816, 4.368], [2.518, 5.816, 4.368], [0.002, 1.455, 4.365], [2.52, 1.453, 4.367], [-1.258, 3.634, 4.369], [-2.516, 5.814, 4.368], [5.037, 1.456, 4.368], [-1.258, 3.632, 5.909], [1.256, 3.635, 5.906], [-0.0, 5.814, 5.91], [2.516, 5.813, 5.907], [0.0, 1.454, 5.908], [5.034, 1.454, 5.908], [3.777, 3.634, 5.907], [2.519, 1.452, 5.908], [-2.519, 5.813, 5.908], [5.036, 4.359, 6.421], [-0.001, 4.36, 6.42], [6.292, 2.179, 6.42], [2.516, -0.001, 6.422], [3.777, 2.181, 6.421], [3.775, 6.54, 6.42], [2.517, 4.359, 6.417], [1.262, 2.182, 6.418], [1.259, 6.542, 6.42], [-0.0, 4.362, 7.961], [-2.518, 4.363, 7.963], [-1.257, 2.183, 7.961], [2.519, 0.002, 7.963], [3.777, 2.182, 7.961], [-0.0, 0.002, 7.962], [1.261, 2.182, 7.96], [5.036, 0.002, 7.962], [2.519, 4.363, 7.959], [5.036, 2.908, 8.474], [1.259, 5.088, 8.473], [-1.257, 5.089, 8.478], [3.777, 5.09, 8.475], [2.519, 2.909, 8.475], [0.002, 2.907, 8.474], [6.295, 0.73, 8.477], [3.777, 0.729, 8.478], [1.259, 0.728, 8.476], [5.036, 2.905, 10.018], [-1.259, 5.087, 10.022], [1.26, 5.087, 10.016], [2.517, 2.906, 10.019], [3.776, 5.087, 10.017], [0.002, 2.91, 10.016], [6.296, 0.728, 10.02], [3.779, 0.726, 10.02], [1.26, 0.723, 10.018], [0.003, 5.813, 10.528], [-1.258, 3.632, 10.526], [1.26, 3.635, 10.526], [2.518, 1.45, 10.523], [5.036, 1.452, 10.526], [3.778, 3.633, 10.524], [0.003, 1.455, 10.523], [-2.519, 5.813, 10.526], [2.518, 5.814, 10.523], [1.256, 3.634, 11.886], [0.009, 5.816, 11.892], [-1.26, 3.634, 11.887], [5.032, 1.46, 11.886], [-0.008, 1.452, 11.887], [2.518, 1.457, 11.886], [-2.513, 5.822, 11.886], [3.775, 3.635, 11.888], [2.522, 5.813, 11.885], [3.41, 1.752, 14.699], [-1.445, 2.686, 14.699], [-0.906, 5.49, 14.7], [1.792, 6.424, 14.699], [3.95, 4.556, 14.7], [0.713, 0.817, 14.7], [1.252, 3.621, 14.7], [-0.368, 3.929, 15.823], [3.949, 0.191, 15.823], [1.791, 2.06, 15.823], [4.488, 2.996, 15.823], [2.331, 4.864, 15.823], [6.647, 1.126, 15.823], [-2.525, 5.798, 15.828], [1.25, 3.616, 17.387], [1.79, 6.42, 17.386], [3.408, 1.747, 17.386], [-1.448, 2.682, 17.386], [-0.908, 5.485, 17.387], [3.947, 4.551, 17.387], [0.71, 0.813, 17.387], [2.328, 4.862, 18.753], [-2.527, 5.797, 18.754], [6.644, 1.124, 18.753], [4.486, 2.993, 18.753], [3.947, 0.19, 18.753], [1.789, 2.059, 18.753], [-0.369, 3.928, 18.753], [1.246, 3.616, 20.186], [3.943, 4.55, 20.186], [1.785, 6.419, 20.186], [3.404, 1.747, 20.186], [-0.912, 5.485, 20.186], [0.706, 0.812, 20.186], [-1.452, 2.681, 20.186], [2.321, 4.861, 21.618], [-2.535, 5.795, 21.619], [6.637, 1.123, 21.618], [4.479, 2.992, 21.618], [3.939, 0.189, 21.617], [1.781, 2.058, 21.618], [-0.377, 3.926, 21.618]]}, "structure_relaxed_in_r2scan": {"lattice_angstrom": [[7.553, 0.0, 0.0], [-3.777, 6.541, 0.0], [-1.107, 0.185, 40.415]], "species": ["N", "N", "N", "N", "N", "N", "N", "W", "W", "W", "W", "W", "W", "W", "N", "N", "N", "N", "N", "N", "N", "F", "F", "F", "F", "F", "F", "F", "F", "F", "C", "C", "C", "C", "C", "C", "C", "C", "C", "C", "C", "C", "C", "C", "C", "C", "C", "C", "C", "C", "C", "C", "C", "C", "C", "C", "C", "C", "C", "C", "C", "C", "C", "C", "C", "C", "C", "C", "C", "C", "C", "C", "C", "C", "C", "C", "C", "C", "C", "C", "C", "C", "C", "C", "C", "C", "C", "C", "C", "C", "C", "C", "C", "C", "C", "C", "C", "C", "C", "C", "C", "C", "C", "C", "C", "C", "C", "C", "C", "C", "C", "C", "C", "C", "C", "C", "C", "C", "C", "C", "C", "C", "C", "C", "C", "C", "C", "C", "C", "C", "C", "C", "C", "C", "C", "C", "C", "C", "C", "C", "C", "C", "C", "C", "C", "C", "C", "C", "C", "C", "C", "C", "C", "C", "C", "C", "C", "C", "C", "C", "C", "C", "C", "C", "C", "C", "C", "C", "C", "C", "C", "C", "C", "C", "C", "C", "C", "C", "C", "C", "C", "C", "C", "C", "C", "C", "C", "C", "C", "C", "C", "C", "C", "C", "C", "C", "C", "C", "C", "C", "C", "C", "C", "C", "C", "C", "C", "C", "C", "C", "C", "C", "C", "C", "C", "C", "C", "C", "C", "C", "C", "C", "C", "C", "C", "C", "C", "C", "F", "F", "F", "F", "F", "F", "F", "F", "F", "N", "N", "N", "N", "N", "N", "N", "W", "W", "W", "W", "W", "W", "W", "N", "N", "N", "N", "N", "N", "N", "W", "W", "W", "W", "W", "W", "W", "N", "N", "N", "N", "N", "N", "N", "W", "W", "W", "W", "W", "W", "W"], "cartesian_positions_angstrom": [[0.205, 5.312, -17.399], [2.903, 6.246, -17.399], [4.522, 1.574, -17.4], [1.824, 0.639, -17.399], [2.364, 3.443, -17.399], [-0.334, 2.508, -17.398], [5.061, 4.377, -17.4], [1.276, 6.546, -15.865], [0.736, 3.743, -15.862], [3.433, 4.677, -15.864], [0.196, 0.939, -15.862], [2.894, 1.873, -15.863], [-1.422, 5.612, -15.863], [5.592, 2.808, -15.863], [5.037, 4.349, -14.748], [2.879, 6.218, -14.746], [0.181, 5.284, -14.746], [4.498, 1.545, -14.746], [2.34, 3.414, -14.746], [-0.358, 2.48, -14.745], [1.8, 0.612, -14.746], [3.776, 2.178, -11.885], [6.294, 2.18, -11.878], [5.038, 0.004, -11.882], [-2.52, 4.363, -11.881], [0.001, 4.36, -11.882], [3.78, 6.544, -11.881], [-1.264, 6.538, -11.877], [1.256, 2.18, -11.88], [2.513, 4.36, -11.882], [3.777, 2.181, -10.526], [6.294, 2.181, -10.52], [5.037, 0.002, -10.525], [5.035, 4.361, -10.523], [3.777, 6.543, -10.523], [0.001, 4.36, -10.523], [-1.26, 6.542, -10.52], [1.258, 2.181, -10.52], [2.517, 4.361, -10.522], [1.259, 0.728, -10.016], [1.259, 5.089, -10.02], [6.293, 0.727, -10.018], [5.035, 2.907, -10.02], [2.517, 2.906, -10.02], [3.778, 0.729, -10.022], [-0.0, 2.909, -10.018], [-1.26, 5.086, -10.02], [3.777, 5.089, -10.02], [1.26, 5.088, -8.476], [1.257, 0.727, -8.474], [6.294, 0.728, -8.475], [2.516, 2.907, -8.477], [5.035, 2.906, -8.477], [-1.26, 5.086, -8.474], [-0.0, 2.908, -8.474], [3.777, 0.728, -8.477], [3.775, 5.089, -8.476], [5.036, 1.454, -7.961], [-0.001, 1.454, -7.959], [1.259, 3.636, -7.96], [-0.001, 5.815, -7.962], [-2.52, 5.815, -7.959], [2.518, 5.816, -7.962], [2.517, 1.454, -7.961], [-1.261, 3.632, -7.96], [3.776, 3.634, -7.961], [5.036, 1.454, -6.421], [3.776, 3.635, -6.418], [1.26, 3.634, -6.42], [2.517, 5.816, -6.421], [-0.001, 1.454, -6.418], [-2.52, 5.814, -6.418], [-0.001, 5.817, -6.42], [2.519, 1.455, -6.42], [-1.262, 3.634, -6.42], [1.259, 2.181, -5.906], [-0.002, 0.001, -5.904], [5.036, 4.362, -5.905], [2.517, 4.363, -5.907], [3.778, 2.18, -5.905], [-1.261, 6.542, -5.907], [6.294, 2.182, -5.906], [5.035, 0.002, -5.907], [-0.001, 4.36, -5.909], [1.261, 2.179, -4.367], [3.78, 2.181, -4.364], [0.002, -0.002, -4.362], [2.52, 4.361, -4.367], [-2.518, 4.357, -4.365], [2.516, -0.001, -4.367], [5.037, -0.001, -4.367], [-1.26, 2.181, -4.367], [-0.0, 4.36, -4.366], [5.038, 2.906, -3.85], [3.779, 5.085, -3.853], [6.296, 0.728, -3.854], [0.001, 2.903, -3.853], [-1.261, 5.087, -3.853], [1.26, 0.728, -3.85], [2.518, 2.907, -3.853], [1.26, 5.086, -3.852], [3.776, 0.725, -3.853], [5.036, 2.907, -2.313], [3.777, 5.088, -2.313], [6.294, 0.727, -2.313], [0.0, 2.907, -2.313], [-1.259, 5.088, -2.313], [1.259, 0.727, -2.313], [2.518, 2.907, -2.313], [1.259, 5.088, -2.313], [3.777, 0.727, -2.313], [-1.259, 3.634, -1.799], [-2.518, 5.814, -1.799], [0.0, 1.454, -1.799], [1.259, 3.634, -1.799], [0.0, 5.814, -1.799], [2.518, 1.454, -1.799], [3.777, 3.634, -1.799], [2.518, 5.814, -1.799], [5.036, 1.454, -1.799], [-1.259, 3.634, -0.257], [-2.518, 5.814, -0.257], [0.0, 1.454, -0.257], [1.259, 3.634, -0.257], [0.0, 5.814, -0.257], [2.518, 1.454, -0.257], [3.777, 3.634, -0.257], [2.518, 5.814, -0.257], [5.036, 1.454, -0.257], [0.0, 4.361, 0.257], [-1.259, 6.541, 0.257], [1.259, 2.18, 0.257], [2.518, 4.361, 0.257], [1.259, 6.541, 0.257], [3.777, 2.18, 0.257], [5.036, 4.361, 0.257], [0.0, 0.0, 0.257], [-1.259, 2.18, 0.257], [0.0, 4.361, 1.799], [-1.259, 6.541, 1.799], [1.259, 2.18, 1.799], [2.518, 4.361, 1.799], [1.259, 6.541, 1.799], [3.777, 2.18, 1.799], [5.036, 4.361, 1.799], [0.0, 0.0, 1.799], [-1.259, 2.18, 1.799], [1.259, 5.088, 2.313], [3.777, 0.727, 2.313], [2.518, 2.907, 2.313], [3.777, 5.088, 2.313], [6.294, 0.727, 2.313], [5.036, 2.907, 2.313], [-1.259, 5.088, 2.313], [1.259, 0.727, 2.313], [0.0, 2.907, 2.313], [1.255, 5.089, 3.854], [3.774, 0.724, 3.853], [2.519, 2.907, 3.854], [3.777, 5.085, 3.853], [6.294, 0.726, 3.854], [5.035, 2.906, 3.852], [-1.258, 5.087, 3.855], [1.256, 0.729, 3.854], [-0.002, 2.905, 3.853], [3.778, 3.632, 4.366], [1.258, 3.633, 4.366], [-0.002, 5.816, 4.373], [2.518, 5.812, 4.368], [-0.002, 1.453, 4.369], [2.517, 1.453, 4.367], [-1.26, 3.632, 4.367], [-2.518, 5.816, 4.368], [5.033, 1.452, 4.365], [-1.258, 3.634, 5.911], [1.259, 3.632, 5.91], [0.001, 5.812, 5.911], [2.517, 5.813, 5.912], [0.0, 1.454, 5.908], [5.034, 1.452, 5.908], [3.776, 3.636, 5.906], [2.519, 1.453, 5.91], [-2.516, 5.815, 5.913], [5.034, 4.359, 6.425], [0.002, 4.36, 6.425], [6.294, 2.178, 6.423], [2.522, -0.0, 6.424], [3.777, 2.184, 6.424], [3.776, 6.543, 6.425], [2.519, 4.358, 6.424], [1.259, 2.178, 6.424], [1.257, 6.54, 6.425], [0.002, 4.358, 7.965], [-2.516, 4.36, 7.966], [-1.259, 2.177, 7.965], [2.518, -0.001, 7.966], [3.775, 2.179, 7.966], [-0.001, -0.003, 7.968], [1.258, 2.178, 7.965], [5.035, -0.004, 7.965], [2.518, 4.358, 7.964], [5.035, 2.906, 8.482], [1.26, 5.084, 8.479], [-1.257, 5.087, 8.479], [3.776, 5.083, 8.482], [2.516, 2.906, 8.479], [-0.0, 2.906, 8.481], [6.292, 0.722, 8.484], [3.777, 0.724, 8.48], [1.26, 0.724, 8.482], [5.035, 2.906, 10.028], [-1.257, 5.087, 10.025], [1.256, 5.087, 10.022], [2.518, 2.904, 10.023], [3.778, 5.087, 10.027], [0.002, 2.905, 10.025], [6.295, 0.721, 10.026], [3.778, 0.728, 10.025], [1.257, 0.724, 10.027], [0.001, 5.814, 10.524], [-1.256, 3.633, 10.528], [1.261, 3.635, 10.528], [2.518, 1.45, 10.527], [5.036, 1.453, 10.531], [3.774, 3.631, 10.531], [-0.003, 1.451, 10.529], [-2.516, 5.812, 10.527], [2.516, 5.806, 10.526], [1.26, 3.637, 11.885], [-0.0, 5.816, 11.885], [-1.254, 3.634, 11.888], [5.037, 1.453, 11.892], [-0.006, 1.451, 11.887], [2.515, 1.453, 11.888], [-2.515, 5.811, 11.889], [3.772, 3.63, 11.889], [2.515, 5.809, 11.888], [3.395, 1.729, 14.723], [-1.461, 2.663, 14.723], [-0.922, 5.466, 14.723], [1.776, 6.402, 14.723], [3.934, 4.533, 14.723], [0.698, 0.794, 14.724], [1.237, 3.598, 14.725], [-0.367, 3.926, 15.842], [3.949, 0.188, 15.84], [1.792, 2.057, 15.842], [4.489, 2.992, 15.841], [2.331, 4.861, 15.841], [6.647, 1.122, 15.841], [-2.524, 5.795, 15.843], [1.262, 3.627, 17.378], [1.802, 6.43, 17.377], [3.42, 1.758, 17.377], [-1.435, 2.692, 17.377], [-0.896, 5.496, 17.377], [3.96, 4.561, 17.378], [0.723, 0.823, 17.378], [2.336, 4.874, 18.754], [-2.519, 5.808, 18.755], [6.653, 1.136, 18.754], [4.495, 3.004, 18.754], [3.955, 0.202, 18.754], [1.797, 2.07, 18.754], [-0.361, 3.939, 18.755], [1.237, 3.623, 20.198], [3.935, 4.557, 20.197], [1.777, 6.426, 20.197], [3.395, 1.754, 20.198], [-0.921, 5.492, 20.198], [0.698, 0.819, 20.197], [-1.46, 2.688, 20.197], [2.33, 4.874, 21.638], [-2.526, 5.809, 21.638], [6.646, 1.137, 21.638], [4.489, 3.006, 21.638], [3.949, 0.202, 21.638], [1.791, 2.071, 21.638], [-0.368, 3.94, 21.639]]}}, {"contact_face": "(0001)", "contact_strains_percent": [2.0, 2.0], "area_angstrom2": 22.0, "formula": "C88F8N15W12", "electron_barrier_eV": 3.66, "hole_barrier_eV": 1.64, "interface_energy_J_per_m2": -6.23, "k_mesh": [6, 6, 1], "largest_force_eV_per_angstrom": 0.221, "relaxation_settled": true, "thickest_mixed_layer_angstrom": 0.0, "contact_atoms": 27, "contact_atoms_over_3.6_angstrom_from_the_semiconductors": 27, "structure_from_the_learned_potential": {"lattice_angstrom": [[5.035, 0.0, 0.0], [-2.518, 4.361, 0.0], [-2.088, 1.707, 40.324]], "species": ["N", "N", "N", "W", "W", "W", "N", "N", "N", "F", "F", "F", "F", "C", "C", "C", "C", "C", "C", "C", "C", "C", "C", "C", "C", "C", "C", "C", "C", "C", "C", "C", "C", "C", "C", "C", "C", "C", "C", "C", "C", "C", "C", "C", "C", "C", "C", "C", "C", "C", "C", "C", "C", "C", "C", "C", "C", "C", "C", "C", "C", "C", "C", "C", "C", "C", "C", "C", "C", "C", "C", "C", "C", "C", "C", "C", "C", "C", "C", "C", "C", "C", "C", "C", "C", "C", "C", "C", "C", "C", "C", "C", "C", "C", "C", "C", "C", "C", "C", "C", "C", "F", "F", "F", "F", "N", "N", "N", "W", "W", "W", "N", "N", "N", "W", "W", "W", "N", "N", "N", "W", "W", "W"], "cartesian_positions_angstrom": [[1.978, 3.344, -17.399], [1.979, 0.437, -17.399], [-0.539, 1.891, -17.399], [0.293, 0.444, -15.825], [2.811, 1.898, -15.822], [0.293, 3.352, -15.822], [1.97, 3.353, -14.729], [-0.548, 1.899, -14.729], [1.97, 0.446, -14.729], [2.526, 0.004, -11.885], [-1.26, 2.185, -11.884], [-0.0, 0.005, -11.878], [1.262, 2.185, -11.878], [2.519, 0.004, -10.524], [-1.26, 2.186, -10.521], [-0.001, 0.005, -10.517], [1.256, 2.186, -10.517], [-0.002, 2.913, -10.014], [3.776, 0.733, -10.015], [2.517, 2.911, -10.015], [1.26, 0.731, -10.017], [3.777, 0.73, -8.473], [0.001, 2.912, -8.471], [2.518, 2.91, -8.47], [1.261, 0.73, -8.474], [1.259, 3.639, -7.958], [2.52, 1.456, -7.956], [-0.001, 1.457, -7.961], [-1.257, 3.638, -7.958], [1.259, 3.637, -6.417], [-1.26, 3.638, -6.419], [0.001, 1.458, -6.419], [2.517, 1.458, -6.418], [-0.0, 4.365, -5.905], [3.776, 2.184, -5.904], [1.259, 2.184, -5.904], [-0.001, 0.004, -5.905], [2.519, 0.002, -4.365], [3.778, 2.183, -4.364], [2.518, 4.363, -4.367], [1.26, 2.183, -4.364], [1.26, 0.728, -3.853], [0.0, 2.909, -3.854], [3.778, 0.73, -3.852], [2.52, 2.91, -3.853], [1.259, 0.727, -2.313], [0.0, 2.907, -2.313], [3.777, 0.727, -2.313], [2.518, 2.907, -2.313], [2.518, 1.454, -1.799], [1.259, 3.634, -1.799], [0.0, 1.454, -1.799], [-1.259, 3.634, -1.799], [2.518, 1.454, -0.257], [1.259, 3.634, -0.257], [0.0, 1.454, -0.257], [-1.259, 3.634, -0.257], [-1.259, 2.18, 0.257], [-2.518, 4.361, 0.257], [1.259, 2.18, 0.257], [0.0, 4.361, 0.257], [-1.259, 2.18, 1.799], [-2.518, 4.361, 1.799], [1.259, 2.18, 1.799], [0.0, 4.361, 1.799], [0.0, 2.907, 2.313], [1.259, 0.727, 2.313], [2.518, 2.907, 2.313], [3.777, 0.727, 2.313], [0.002, 2.908, 3.85], [1.261, 0.728, 3.851], [2.521, 2.908, 3.851], [3.78, 0.728, 3.849], [1.261, 3.635, 4.362], [-1.256, 3.636, 4.365], [0.002, 1.455, 4.363], [2.52, 1.453, 4.363], [1.264, 3.634, 5.9], [-1.255, 3.633, 5.904], [0.004, 1.458, 5.902], [2.523, 1.456, 5.903], [0.003, 0.003, 6.416], [1.263, 2.182, 6.418], [0.005, 4.361, 6.413], [-1.254, 2.181, 6.418], [1.262, 2.18, 7.957], [5.04, 0.005, 7.958], [2.521, 0.004, 7.953], [3.78, 2.181, 7.955], [1.264, 0.729, 8.473], [2.521, 2.909, 8.468], [3.779, 0.729, 8.472], [0.003, 2.91, 8.47], [3.78, 0.729, 10.014], [1.262, 0.728, 10.014], [0.004, 2.909, 10.012], [2.521, 2.909, 10.011], [1.262, 3.635, 10.52], [2.52, 1.456, 10.516], [0.005, 1.456, 10.519], [-1.255, 3.635, 10.518], [2.521, 1.455, 11.876], [1.259, 3.638, 11.885], [-1.252, 3.638, 11.882], [0.005, 1.458, 11.881], [-0.097, 2.151, 14.75], [2.42, 3.604, 14.75], [2.421, 0.696, 14.75], [0.742, 0.693, 15.844], [3.259, 2.146, 15.845], [0.742, 3.6, 15.848], [-0.099, 2.142, 17.421], [2.419, 0.69, 17.421], [2.42, 3.596, 17.421], [3.258, 2.143, 18.757], [0.74, 3.597, 18.758], [0.74, 0.689, 18.757], [2.416, 0.689, 20.172], [-0.102, 2.143, 20.172], [2.415, 3.596, 20.172], [3.25, 2.144, 21.589], [0.732, 3.597, 21.589], [0.732, 0.69, 21.589]]}, "structure_relaxed_in_r2scan": {"lattice_angstrom": [[5.035, 0.0, 0.0], [-2.518, 4.361, 0.0], [-2.069, 1.705, 40.385]], "species": ["N", "N", "N", "W", "W", "W", "N", "N", "N", "F", "F", "F", "F", "C", "C", "C", "C", "C", "C", "C", "C", "C", "C", "C", "C", "C", "C", "C", "C", "C", "C", "C", "C", "C", "C", "C", "C", "C", "C", "C", "C", "C", "C", "C", "C", "C", "C", "C", "C", "C", "C", "C", "C", "C", "C", "C", "C", "C", "C", "C", "C", "C", "C", "C", "C", "C", "C", "C", "C", "C", "C", "C", "C", "C", "C", "C", "C", "C", "C", "C", "C", "C", "C", "C", "C", "C", "C", "C", "C", "C", "C", "C", "C", "C", "C", "C", "C", "C", "C", "C", "C", "F", "F", "F", "F", "N", "N", "N", "W", "W", "W", "N", "N", "N", "W", "W", "W", "N", "N", "N", "W", "W", "W"], "cartesian_positions_angstrom": [[1.969, 3.342, -17.424], [1.969, 0.435, -17.424], [-0.549, 1.888, -17.424], [0.294, 0.444, -15.894], [2.812, 1.898, -15.893], [0.294, 3.351, -15.893], [1.977, 3.361, -14.806], [-0.54, 1.908, -14.807], [1.976, 0.455, -14.807], [2.514, -0.004, -11.885], [-1.26, 2.179, -11.889], [-0.0, -0.004, -11.886], [1.258, 2.174, -11.891], [2.516, -0.004, -10.526], [-1.259, 2.177, -10.529], [-0.002, -0.003, -10.525], [1.257, 2.176, -10.529], [-0.001, 2.904, -10.023], [3.774, 0.725, -10.022], [2.517, 2.902, -10.026], [1.259, 0.723, -10.025], [3.774, 0.722, -8.476], [-0.002, 2.903, -8.477], [2.515, 2.904, -8.479], [1.256, 0.721, -8.479], [1.256, 3.631, -7.962], [2.515, 1.45, -7.964], [-0.003, 1.45, -7.963], [-1.261, 3.629, -7.961], [1.259, 3.631, -6.42], [-1.26, 3.631, -6.42], [0.0, 1.45, -6.42], [2.516, 1.451, -6.423], [-0.0, 4.359, -5.909], [3.775, 2.176, -5.908], [1.258, 2.177, -5.908], [-0.001, -0.003, -5.907], [2.517, -0.002, -4.367], [3.775, 2.181, -4.367], [2.517, 4.358, -4.367], [1.259, 2.178, -4.367], [1.257, 0.725, -3.854], [-0.0, 2.904, -3.854], [3.777, 0.727, -3.854], [2.517, 2.905, -3.854], [1.259, 0.727, -2.313], [0.0, 2.907, -2.313], [3.777, 0.727, -2.313], [2.518, 2.907, -2.313], [2.518, 1.454, -1.799], [1.259, 3.634, -1.799], [0.0, 1.454, -1.799], [-1.259, 3.634, -1.799], [2.518, 1.454, -0.257], [1.259, 3.634, -0.257], [0.0, 1.454, -0.257], [-1.259, 3.634, -0.257], [-1.259, 2.18, 0.257], [-2.518, 4.361, 0.257], [1.259, 2.18, 0.257], [0.0, 4.361, 0.257], [-1.259, 2.18, 1.799], [-2.518, 4.361, 1.799], [1.259, 2.18, 1.799], [0.0, 4.361, 1.799], [0.0, 2.907, 2.313], [1.259, 0.727, 2.313], [2.518, 2.907, 2.313], [3.777, 0.727, 2.313], [-0.005, 2.904, 3.853], [1.256, 0.725, 3.853], [2.514, 2.905, 3.854], [3.775, 0.725, 3.854], [1.254, 3.631, 4.367], [-1.263, 3.632, 4.367], [-0.002, 1.452, 4.372], [2.515, 1.451, 4.369], [1.254, 3.634, 5.909], [-1.265, 3.631, 5.909], [-0.005, 1.458, 5.914], [2.515, 1.454, 5.912], [-0.004, 0.002, 6.424], [1.256, 2.181, 6.427], [-0.006, 4.359, 6.42], [-1.264, 2.18, 6.427], [1.251, 2.179, 7.97], [5.033, -0.001, 7.968], [2.514, 0.002, 7.963], [3.772, 2.181, 7.966], [1.256, 0.726, 8.484], [2.512, 2.904, 8.482], [3.773, 0.727, 8.477], [-0.007, 2.91, 8.485], [3.771, 0.723, 10.023], [1.254, 0.723, 10.031], [-0.007, 2.906, 10.032], [2.513, 2.906, 10.029], [1.253, 3.632, 10.534], [2.514, 1.451, 10.528], [-0.007, 1.45, 10.528], [-1.264, 3.632, 10.54], [2.509, 1.448, 11.888], [1.244, 3.627, 11.896], [-1.253, 3.634, 11.901], [-0.004, 1.452, 11.887], [-0.095, 2.158, 14.796], [2.423, 3.611, 14.795], [2.423, 0.704, 14.795], [0.74, 0.694, 15.882], [3.258, 2.148, 15.881], [0.741, 3.601, 15.882], [-0.103, 2.139, 17.413], [2.415, 0.685, 17.413], [2.415, 3.592, 17.412], [3.254, 2.14, 18.773], [0.736, 3.594, 18.773], [0.736, 0.686, 18.773], [2.416, 0.688, 20.187], [-0.102, 2.141, 20.187], [2.416, 3.595, 20.187], [3.257, 2.141, 21.6], [0.739, 3.595, 21.6], [0.739, 0.688, 21.6]]}}], "notes_on_the_results": {"notes": ["the search could add or remove atoms at the chemical potentials given, as if from a reservoir, and the interface energy includes what that gained; had the two crystals been their only source, with pure elements left over, the same cells would give −5.98 J/m², or less if those elements reacted in turn"]}, "run_times": ["structure search with the learned potential PET-MAD, 2 runs (123 to 279 atoms): 759 to 1,415 s each on 16 vCPUs (Intel Xeon).", "r²SCAN relaxation in our DFT code, 2 runs (123 to 279 atoms): 310 to 325 s each on 16 vCPUs (Intel Xeon).", "r²SCAN single point in our DFT code, 2 runs (123 to 279 atoms): 225 to 1,742 s each on 16 vCPUs (Intel Xeon)."]}